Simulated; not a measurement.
{"formula": "BaTe", "space_group": "P6_3/mmc", "property": "spin–orbit splittings at the band edges", "method": {"name": "r²SCAN with spin–orbit coupling", "program": "dft", "known_error": "In our tests on 11 semiconductors with no atom heavier than tellurium, r²SCAN's split-off energies were typically 5% under the measured ones (in Carrier and Wei, arXiv:cond-mat/0403409), while its gaps are usually too narrow, and its spin splittings have had only one test against measurement (Sakano et al., arXiv:1205.3005)."}, "notes": ["The bands, and so the gap, were made self-consistent with spin–orbit coupling, with no atom moved.", "The crystal has an inversion, which with time reversal keeps every level twofold, so no band's spins are split.", "The remaining notes are on the crystal's structure and ground state.", "The gap in r²SCAN+rVV10 is typically 20 to 30% too narrow, by our tests.", "With spin–orbit coupling a gap in r²SCAN+rVV10 is usually too narrow, so it needn't be nearer the real one than the gap without."], "structure": {"cell": {"a": 4.859, "c": 8.538}, "sites": [["Ba", "2a", 0, 0, 0], ["Te", "2c", "1/3", "2/3", 0.25]], "relaxed_in": "r²SCAN+rVV10", "starting_structure": "a calculated one from the Alexandria database"}, "values": {"r²SCAN_gap_without_the_coupling_eV": 2.09, "r²SCAN_gap_with_the_coupling_eV": 1.83, "valence_top_at": "Γ", "conduction_bottom_at": "M", "valence_spin_splitting_meV": 0, "valence_spin_splitting_coefficient_α_eV_Å": 0, "conduction_spin_splitting_meV": 0, "conduction_spin_splitting_coefficient_α_eV_Å": 0}, "ground_state": {"method": "r²SCAN+rVV10", "program": "dft", "energy_above_hull_meV_per_atom": 81, "magnetic_order": "none"}, "notes_on_the_results": {"notes": ["Without the coupling, the valence edge at Γ has three levels within 255 meV. With it, the second pair of levels there lies 152 meV lower than the first, and the third 932 meV lower. The closest fit to one threefold level has a split-off energy of 828 meV. That doesn't count as a value, since without the coupling another level lies 853 meV lower, and the coupling here may be strong enough to mingle the two.", "Without the coupling, the conduction edge isn't a threefold level that lies clear of the other bands, so it gets no split-off energy.", "The remaining notes are on the crystal's structure and ground state.", "The crystal lies 81 meV per atom above another structure of this formula, a measured one (COD 9008602) in space group Fm-3m."]}, "run_times": {"this_property": ["r²SCAN single point, 2 runs (4 atoms): 4 s (75 k-points) and 8 s (320 k-points) on 4 vCPUs (Intel Xeon).", "r²SCAN single point with band energies, 2 runs (4 atoms, 75 k-points): 5 s (bands at 18 k-points) and 9 s (bands at 56 k-points) on 4 vCPUs (Intel Xeon).", "r²SCAN+SOC single point with band energies (4 atoms, 75 k-points, with a search for the band edges over many further k-points): 6 s on 16 vCPUs (Intel Xeon).", "Together these used 3.3 vCPU-minutes."]}}